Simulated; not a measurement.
{"material": "amorphous SiO₂/largely crystalline HfO₂ with an oxide layer of 75% Ge and 25% Pr", "family": "dipole layers between amorphous silica and largely crystalline hafnia", "design": {"dopant": "Ge", "codopant": "Pr", "share": 25}, "added_cations_1e14_per_cm2": {"Ge": 5.44, "Pr": 1.81}, "method": "Learned potentials made this structure. NEP89 quenched the two films, and PET-MAD relaxed them, and then, with every mass set to 25 u, melted the middle of the stack at 5000 K, held it at 3200 K for 4.5 ps, cooled it to 1400 K in 9 ps and then to 100 K, and relaxed it. r²SCAN in our DFT code at 500 eV (PAW, Γ point, dipole correction) then relaxed it for up to 12 steps, towards 0.12 eV/Å. Atoms tagged 0 stayed where the potentials put them, and those tagged 2 moved as one body. The undoped stacks' and crystalline oxides' values were calculated beforehand in our DFT code, with the same PAW files. A threshold shift is the vacuum step of a blank, which is the same stack with a layer of HfO₂, less this stack's. The learned potential is poor for open 4f shells, so it melted La in place of Pr, and only the DFT relaxation tells the two apart. There Pr is trivalent, with its 4f electrons held in the core, so their levels are left out of the gap.", "check_against_measurements": "This method missed its check: for six elements, differences between mean shifts were 0.32 V off, where 0.25 was allowed and predicting no change gives 0.44. That supports a large change's direction, and not its size. The other quantities are unchecked. No measured shift was compared for Ge. No measured shift was compared for Pr.", "limits": "There is no silicon channel, gate metal or fixed charge, and the layer was put at the interface by hand. The potentials have no explicit long-range electrostatics. PET-MAD's energies favour large dipoles more than r²SCAN's do, so it probably exaggerates differences between layers. The slab's free faces can set its gap. The melt's height is fixed by an assumed volume for each oxide, which the added thickness mostly repeats.", "note": "This is one small glass. Its step scatters from glass to glass by 0.6 to 1.2 V, depending on the layer, so only the mean of many is a prediction. A state's shares are as our DFT code divides it among the atoms, and another division would give other shares.", "caution": "Some of these results are doubtful; see the notes after them.", "zero_of_the_shifts": "The blank only adds HfO₂ to HfO₂, which should shift nothing, yet its vacuum step lies 0.26 ± 0.05 V from that of the stack with no layer, for an unknown cause. So the zero of these shifts is unsure by about that much, and those from the blank were mostly more negative than the measured ones. This layer's mean shift is negative from the blank and positive from the stack with no layer, so the calculation doesn't show which way it moves a threshold.", "threshold_shift_of_all_cells_V": {"mean": -0.194, "standard_error": 0.071, "cells": 126, "mean_from_the_stack_with_no_layer": 0.079}, "r2SCAN": {"vacuum_step_hafnia_less_silica_eV": -1.582, "slab_gap_eV": 4.293, "highest_filled_state_shares": {"Si": 0.0, "O": 0.95, "Hf": 0.03, "Pr": 0.01, "Ge": 0.01}, "lowest_empty_state_shares": {"Si": 0.01, "O": 0.46, "Hf": 0.47, "Pr": 0.0, "Ge": 0.06}, "threshold_shift_V": 0.039, "largest_force_left_eV_per_angstrom": 0.149, "dopants": {"Ge": {"effective_coordination_number": 4.08, "oxygen_bond_angstrom": 1.76, "share_of_its_oxygens_on_Si": 0.25, "share_of_its_oxygens_on_Hf": 0.4}, "Pr": {"effective_coordination_number": 5.49, "oxygen_bond_angstrom": 2.42, "share_of_its_oxygens_on_Si": 0.4, "share_of_its_oxygens_on_Hf": 0.4}}, "Si_O_Si_bridges": 43, "oxygens_on_one_Si": 10, "O_O_bonds": 0}, "structure_from_the_learned_potentials": {"cell_angstrom": [10.5, 10.5, 29.0], "elements": "Si O Si Si Si O O O O Si O O Si O O O O O Si O O Si O O Si Si O Si O Si O O O O Si O O Si O Si O O O Si Si O Si Si Si O Si O O O Si O O O O O O O O Si O O O O O Si O O Hf O Hf O O O O O O Hf O O O Hf Hf O Hf O O Hf Hf Hf O O Hf O Hf O O Hf Hf Hf O Hf O O O Hf O O Hf Hf Hf O O O O O O Hf O O Hf O O O O O O O O O O Hf O O Hf Hf O O O O Pr O Ge O Pr Ge O O O O Ge O O O O O Ge Ge O Ge O O O", "tags": "00001001110001000001110011011001110110111000011011000011100110111100100022121212221221212222211121112112212222112212212112211122222111111211111111111111111111111111111", "positions_angstrom": [[8.664, 9.329, 6.24], [10.185, 8.838, 6.179], [7.684, 6.596, 6.093], [7.259, 2.282, 8.519], [9.217, 7.537, 11.206], [2.057, 10.131, 6.161], [5.978, 1.662, 7.725], [2.157, 6.006, 11.473], [8.616, 8.156, 12.588], [2.802, 2.39, 9.069], [9.453, 3.037, 5.246], [3.985, 9.291, 7.636], [4.941, 5.082, 6.266], [10.135, 0.034, 9.279], [10.035, 4.465, 7.495], [1.264, 8.725, 8.225], [8.048, 9.364, 7.76], [1.68, 3.224, 8.292], [7.469, 8.053, 8.56], [3.655, 10.295, 12.422], [3.56, 7.462, 9.672], [2.058, 10.218, 12.197], [6.226, 5.941, 5.75], [8.746, 0.332, 5.63], [5.191, 4.371, 9.213], [3.714, 6.488, 10.996], [8.416, 2.32, 7.404], [9.26, 0.945, 10.297], [4.208, 3.111, 9.2], [5.539, 1.998, 6.179], [4.389, 0.881, 5.909], [4.712, 6.618, 15.097], [10.493, 8.184, 10.469], [7.823, 1.379, 9.721], [3.386, 0.126, 6.95], [2.296, 2.235, 10.597], [0.39, 4.931, 9.866], [2.026, 5.938, 6.114], [8.987, 0.136, 11.648], [5.055, 0.007, 11.644], [6.705, 3.714, 9.151], [6.88, 1.986, 5.257], [7.811, 8.13, 5.492], [4.512, 8.522, 8.937], [0.859, 4.606, 8.409], [10.152, 2.218, 10.73], [1.023, 2.387, 11.58], [1.22, 8.806, 6.603], [0.701, 5.274, 11.386], [4.725, 5.284, 10.489], [9.922, 4.499, 5.866], [8.8, 5.603, 5.471], [1.813, 5.718, 7.714], [5.887, 7.891, 8.419], [2.988, 3.177, 15.853], [0.892, 3.88, 12.231], [6.298, 9.786, 12.424], [4.932, 5.23, 7.87], [3.539, 5.602, 5.648], [1.824, 9.942, 10.604], [1.284, 1.156, 12.631], [0.9, 5.006, 5.35], [4.921, 9.773, 10.148], [0.698, 9.34, 9.606], [8.015, 7.771, 10.085], [9.886, 6.143, 11.794], [4.967, 3.49, 5.955], [1.839, 7.519, 5.86], [1.492, 9.149, 13.224], [8.409, 1.913, 5.832], [7.998, 6.759, 7.708], [3.024, 1.074, 8.194], [6.274, 5.083, 22.228], [7.386, 3.333, 21.938], [4.708, 10.302, 19.644], [10.107, 10.331, 21.74], [2.048, 1.839, 15.986], [7.716, 1.584, 23.752], [8.894, 5.616, 14.883], [4.907, 1.581, 23.704], [10.106, 3.326, 21.736], [3.61, 10.33, 23.327], [8.51, 10.45, 14.298], [2.138, 10.33, 21.935], [7.387, 10.335, 21.938], [7.414, 8.424, 18.554], [1.022, 1.58, 22.217], [3.037, 7.081, 17.902], [1.024, 8.58, 22.219], [2.466, 8.582, 23.749], [2.465, 1.583, 23.743], [8.862, 3.331, 23.325], [1.024, 5.079, 22.218], [10.148, 3.176, 19.652], [2.431, 8.858, 15.756], [5.769, 6.665, 18.044], [6.275, 8.585, 22.226], [4.159, 7.217, 12.322], [10.081, 7.029, 19.555], [0.609, 0.226, 17.756], [4.858, 10.333, 21.744], [4.431, 6.906, 19.666], [1.996, 5.133, 17.861], [8.861, 10.333, 23.326], [7.718, 5.082, 23.754], [2.081, 1.539, 18.13], [10.16, 1.582, 23.696], [4.908, 5.082, 23.702], [2.136, 6.83, 21.936], [6.272, 1.584, 22.227], [5.97, 3.141, 18.161], [6.45, 3.955, 13.59], [3.61, 6.83, 23.328], [3.608, 3.33, 23.327], [10.148, 10.144, 19.485], [10.105, 6.83, 21.736], [4.908, 8.58, 23.699], [8.574, 2.842, 14.844], [2.465, 5.08, 23.748], [0.886, 1.506, 20.029], [5.999, 1.635, 20.169], [8.864, 6.831, 23.327], [7.718, 8.587, 23.753], [8.699, 8.732, 20.072], [4.578, 3.312, 19.605], [5.942, 5.022, 20.068], [4.857, 6.831, 21.743], [10.16, 5.079, 23.693], [4.857, 3.331, 21.744], [2.137, 3.332, 21.931], [10.16, 8.576, 23.695], [8.492, 3.594, 18.619], [0.823, 8.561, 20.055], [3.599, 8.652, 19.885], [8.172, 1.016, 16.824], [9.413, 7.037, 16.272], [0.471, 5.139, 20.036], [7.386, 6.834, 21.943], [7.331, 1.646, 18.547], [7.012, 4.922, 18.293], [3.523, 1.603, 19.654], [6.469, 10.286, 18.494], [6.814, 4.921, 16.297], [8.92, 1.321, 19.663], [0.572, 10.202, 15.312], [5.036, 8.772, 16.818], [7.673, 4.385, 14.846], [10.473, 8.036, 15.117], [2.705, 7.146, 14.078], [7.776, 1.319, 15.191], [0.311, 6.261, 17.641], [3.945, 3.045, 14.523], [2.291, 4.685, 15.871], [9.458, 8.585, 17.831], [3.322, 8.727, 17.216], [3.342, 10.33, 17.979], [6.035, 8.358, 20.088], [8.287, 6.42, 18.789], [0.973, 3.352, 18.166], [3.473, 3.213, 17.477], [5.741, 7.227, 16.282], [7.988, 9.762, 12.749], [6.082, 1.358, 14.791], [5.398, 2.524, 13.647], [3.371, 5.036, 19.452], [5.302, 1.67, 12.06], [7.431, 7.782, 16.388]]}, "structure_after_r2SCAN": {"cell_angstrom": [10.5, 10.5, 29.0], "elements": "Si O Si Si Si O O O O Si O O Si O O O O O Si O O Si O O Si Si O Si O Si O O O O Si O O Si O Si O O O Si Si O Si Si Si O Si O O O Si O O O O O O O O Si O O O O O Si O O Hf O Hf O O O O O O Hf O O O Hf Hf O Hf O O Hf Hf Hf O O Hf O Hf O O Hf Hf Hf O Hf O O O Hf O O Hf Hf Hf O O O O O O Hf O O Hf O O O O O O O O O O Hf O O Hf Hf O O O O Pr O Ge O Pr Ge O O O O Ge O O O O O Ge Ge O Ge O O O", "tags": "00001001110001000001110011011001110110111000011011000011100110111100100022121212221221212222211121112112212222112212212112211122222111111211111111111111111111111111111", "positions_angstrom": [[8.664, 9.329, 6.24], [10.185, 8.838, 6.179], [7.684, 6.596, 6.093], [7.259, 2.282, 8.519], [9.244, 7.355, 11.139], [2.057, 10.131, 6.161], [5.978, 1.662, 7.725], [2.18, 5.872, 11.42], [8.607, 7.875, 12.53], [2.788, 2.38, 9.078], [9.453, 3.037, 5.246], [3.985, 9.291, 7.636], [4.941, 5.082, 6.266], [10.117, -0.052, 9.321], [10.035, 4.465, 7.495], [1.264, 8.725, 8.225], [8.048, 9.364, 7.76], [1.68, 3.224, 8.292], [7.469, 8.053, 8.56], [3.648, 10.178, 12.44], [3.54, 7.424, 9.605], [2.055, 10.086, 12.236], [6.226, 5.941, 5.75], [8.746, 0.332, 5.63], [5.192, 4.368, 9.213], [3.707, 6.476, 10.939], [8.416, 2.32, 7.404], [9.204, 0.844, 10.32], [4.181, 3.128, 9.24], [5.539, 1.998, 6.179], [4.389, 0.881, 5.909], [4.607, 5.873, 14.792], [10.514, 8.036, 10.426], [7.814, 1.354, 9.699], [3.386, 0.126, 6.95], [2.249, 2.145, 10.577], [0.371, 4.814, 9.87], [2.026, 5.938, 6.114], [8.822, -0.056, 11.583], [5.03, -0.235, 11.625], [6.703, 3.708, 9.145], [6.88, 1.986, 5.257], [7.811, 8.13, 5.492], [4.512, 8.522, 8.937], [0.859, 4.606, 8.409], [10.095, 2.083, 10.837], [1.01, 2.249, 11.608], [1.22, 8.806, 6.603], [0.726, 5.127, 11.379], [4.768, 5.302, 10.48], [9.922, 4.499, 5.866], [8.8, 5.603, 5.471], [1.813, 5.718, 7.714], [5.887, 7.891, 8.419], [2.947, 2.438, 15.612], [0.922, 3.757, 12.244], [6.206, 9.427, 12.399], [4.932, 5.23, 7.87], [3.539, 5.602, 5.648], [1.815, 9.818, 10.641], [1.285, 1.013, 12.63], [0.9, 5.006, 5.35], [4.896, 9.68, 10.107], [0.69, 9.261, 9.628], [8.027, 7.718, 10.062], [9.904, 5.982, 11.752], [4.967, 3.49, 5.955], [1.839, 7.519, 5.86], [1.513, 8.965, 13.227], [8.409, 1.913, 5.832], [7.998, 6.759, 7.708], [3.024, 1.074, 8.194], [6.294, 4.255, 21.857], [7.406, 2.505, 21.566], [4.874, 9.602, 19.228], [10.127, 9.503, 21.369], [2.064, 1.067, 15.739], [7.736, 0.756, 23.38], [8.952, 5.106, 14.428], [4.927, 0.752, 23.332], [10.126, 2.498, 21.365], [3.63, 9.502, 22.955], [8.534, 9.95, 14.186], [2.157, 9.502, 21.563], [7.407, 9.507, 21.567], [7.394, 7.684, 18.072], [1.042, 0.752, 21.846], [3.118, 6.118, 17.568], [1.044, 7.752, 21.848], [2.485, 7.753, 23.378], [2.485, 0.755, 23.372], [8.882, 2.502, 22.953], [1.044, 4.251, 21.847], [10.209, 2.342, 19.311], [2.361, 8.181, 15.842], [5.784, 5.804, 17.668], [6.295, 7.756, 21.855], [4.086, 7.261, 12.246], [10.079, 6.181, 19.242], [0.798, -0.626, 17.562], [4.878, 9.505, 21.372], [4.477, 6.006, 19.252], [1.972, 4.381, 17.598], [8.881, 9.505, 22.955], [7.738, 4.254, 23.383], [2.197, 0.766, 17.88], [10.179, 0.753, 23.325], [4.928, 4.254, 23.331], [2.156, 6.002, 21.565], [6.291, 0.756, 21.856], [6.034, 2.388, 17.791], [6.441, 3.568, 13.265], [3.63, 6.002, 22.957], [3.628, 2.502, 22.956], [10.159, 9.332, 19.138], [10.124, 6.001, 21.365], [4.928, 7.752, 23.328], [8.709, 2.36, 14.302], [2.485, 4.252, 23.377], [0.941, 0.688, 19.721], [6.066, 0.836, 19.795], [8.884, 6.003, 22.956], [7.738, 7.759, 23.382], [8.738, 7.868, 19.597], [4.618, 2.546, 19.229], [5.982, 4.265, 19.7], [4.877, 6.003, 21.372], [10.18, 4.251, 23.322], [4.877, 2.503, 21.373], [2.157, 2.504, 21.56], [10.18, 7.748, 23.324], [8.523, 2.874, 18.423], [0.83, 7.711, 19.677], [3.615, 7.893, 19.109], [8.453, 0.653, 16.51], [9.457, 6.372, 15.924], [0.522, 4.328, 19.674], [7.406, 6.006, 21.572], [7.43, 0.955, 18.204], [7.082, 4.16, 17.91], [3.581, 0.866, 19.441], [6.62, 9.591, 18.056], [6.974, 4.15, 15.94], [8.989, 0.526, 19.319], [0.423, 9.498, 15.299], [5.059, 7.962, 16.651], [7.772, 3.871, 14.404], [10.665, 7.232, 14.786], [2.61, 6.843, 13.964], [7.915, 0.939, 14.914], [0.329, 5.586, 17.33], [3.926, 2.449, 14.301], [2.171, 3.885, 15.656], [9.345, 8.116, 17.239], [3.359, 7.99, 17.235], [3.623, 9.791, 17.596], [6.015, 7.641, 19.685], [8.366, 5.712, 18.238], [1.0, 2.528, 17.85], [3.518, 2.472, 17.215], [5.682, 6.471, 15.928], [7.902, 9.433, 12.625], [6.201, 1.021, 14.628], [5.437, 2.136, 13.476], [3.388, 4.214, 19.226], [5.41, 1.367, 11.879], [7.382, 7.011, 15.983]]}, "notes_on_the_results": {"known_limit": "Where our DFT code holds a lanthanide's 4f shell in the core, it uses pslibrary's PAW files with an added f projector. That projector was set by agreement with VASP, so a repeat in VASP isn't wholly independent. "}, "run_times": ["melt and quench of 2 cells with the learned potential PET-MAD, 64 runs (167 atoms): 2,354 to 7,652 s each on 4 vCPUs (AMD EPYC, Intel Xeon).", "r²SCAN relaxation in our DFT code, 128 runs (167 atoms): 115 to 1,089 s each on 16 vCPUs (AMD EPYC, Intel Xeon).", "HSE06 single point in our DFT code, 4 runs (167 atoms): 449 to 905 s each on 16 vCPUs (AMD EPYC, Intel Xeon)."]}